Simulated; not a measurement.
{"formula": "KHgF3", "space_group": "Pm-3m", "property": "refractive index and optical absorption", "method": {"name": "r²SCAN by independent particles, moved to HSE06's gap, without excitons, local fields, phonons or spin–orbit coupling", "program": "dft", "known_error": "In our tests on 54 crystals with direct gaps over 1.2 eV, it missed the refractive index measured below the gap by 3% on average, while Abbe numbers were about a quarter too high, and absorption near the edge was often only half the measured."}, "notes": ["The onsets share the error of HSE06's gap. In our tests on 150 semiconductors to which it gave 1 to 4 eV, HSE06 missed the measured gap by 0.3 eV on average, and was up to about 1 eV too narrow in ionic ones.", "The remaining notes are on the crystal's structure and ground state.", "A real form can lie above another if it is made at high pressure or temperature. DFT can also misrank two forms, as r²SCAN puts rutile above anatase, and hcp Co above bcc.", "With spin–orbit coupling a gap in r²SCAN is usually too narrow, so it needn't be nearer the real one than the gap without."], "caution": "Some of these results are doubtful; see the notes after them.", "structure": {"cell": {"a": 4.518}, "sites": [["K", "1a", 0, 0, 0], ["Hg", "1b", 0.5, 0.5, 0.5], ["F", "3c", 0, 0.5, 0.5]], "relaxed_in": "r²SCAN", "starting_structure": "a calculated one from the Materials Project"}, "values": {"refractive_index_at_long_wavelengths": 1.58, "electronic_permittivity": 2.5, "refractive_index_at_589_nm": 1.61, "abbe_number": null, "onset_of_direct_absorption_at_1_per_μm_eV": 5.27, "onset_above_band_gap_eV": 2.99, "onset_of_direct_absorption_at_10_per_μm_eV": 5.4, "direct_absorption_at_589_nm_per_μm": 0, "efficiency_of_an_ideal_solar_cell_0.5_μm_thick_by_direct_absorption_percent": 0.0}, "ground_state": {"method": "r²SCAN", "program": "dft", "energy_above_hull_meV_per_atom": 57, "magnetic_order": "none"}, "notes_on_the_results": {"notes": ["Every transition is moved up by 1.41 eV, which makes the least direct gap 5.27 eV, as in HSE06. The band gap in HSE06 is 2.27 eV, and without phonons nothing is absorbed between the two.", "The transition across r²SCAN's least direct gap, at Γ, is allowed: its Kane energy 2|p|²/m is 4.23 eV, as a mean over polarisations. That is summed over the 3 transitions within about 0.03 eV of the lowest.", "Up to 12 eV, the mean ε₂, smoothed, has peaks of 3.4 at 6.2 eV, 1.5 at 7.4 eV, 1.1 at 9.1 eV and 1.2 at 11.4 eV.", "The index rises by 0.0194 from 656 to 486 nm, for an Abbe number of 31.2, which doesn't count, since with phonons the crystal would absorb some of that light across its indirect gap.", "Sunlight (AM1.5G) offers 9.4 mA/cm² above the band gap of 2.27 eV, of which a film 500 nm thick on a mirror, with no reflection at its front, absorbs 0.0 by direct transitions. With only the radiative loss of a perfect absorber with that gap, a film's efficiency would be 0.0%. With so indirect a gap a real film also absorbs with a phonon's help, as silicon does, and could be far more efficient.", "Spin–orbit coupling, which is left out, narrows the band gap by 0.11 eV, but hardly changes the least direct one.", "The remaining notes are on the crystal's structure and ground state.", "The crystal lies 57 meV per atom above another structure of this formula, one from Alexandria in space group Pmma.", "At its size, the gap in r²SCAN is typically 20 to 40% too narrow, by our tests, and can be under half the real one."]}, "run_times": {"this_property": ["HSE06 single point (5 atoms, 256 k-points): 14 s on 16 vCPUs (AMD EPYC).", "r²SCAN single point with independent-particle optics, 2 runs (5 atoms, 256 k-points): 4 s (1 k-point for the optics, 11 empty bands) and 12 s (19 empty bands) on 4 vCPUs (AMD EPYC).", "Together these used 4.8 vCPU-minutes."]}}